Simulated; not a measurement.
{"formula": "Rb3TbDy2O6", "space_group": "C2/m", "property": "band gap", "method": {"name": "HSE06, without phonons or spin–orbit coupling", "program": "our DFT code", "known_error": "In our tests on crystals other than halides to which it gave 4 to 6 eV, HSE06 missed 14 measured band gaps by 0.4 eV on average, nearly always too narrow, and 28 edges of absorption by as much, either way."}, "notes": ["HSE06's band edges were sought on its k-mesh, at points where the ground state's bands lie at or near their edges, and where its own levels pointed to a narrower gap. So a place that symmetry doesn't fix is usually taken from those bands, and is only rough.", "Real 4f levels can lie within the gap, and absorb light below it.", "Coordinates of k are in the reciprocal axes of the conventional cell.", "The remaining notes are on the crystal's structure and ground state.", "Tb and Dy are calculated as trivalent, with their 4f electrons held in the core, so those moments and levels are left out. Their PAW files are pslibrary's, regenerated with an added f projector that was set by agreement with VASP."], "structure": {"cell": {"a": 6.037, "b": 10.456, "c": 6.816, "beta": 107.17}, "sites": [["Rb", "2a", 0, 0, 0], ["Rb", "4g", 0, 0.3332, 0], ["Tb", "2d", 0, 0.5, 0.5], ["Dy", "4h", 0, 0.1667, 0.5], ["O", "4i", 0.2237, 0, 0.6761], ["O", "8j", 0.2262, 0.3325, 0.6761]], "relaxed_in": "r²SCAN", "starting_structure": "a calculated one from the Alexandria database"}, "values": {"band_gap_eV": 5.06, "gap_type": "indirect", "valence_top_at": "Γ", "conduction_bottom_at": "zone-boundary point k = (0, 1, 0)", "least_direct_gap_eV": 5.16, "least_direct_gap_at": "near k = (0.5, 0.41, −0.5)"}, "ground_state": {"method": "r²SCAN", "program": "our DFT code", "energy_above_hull_meV_per_atom": 1, "band_gap_eV": 4.07, "magnetic_order_without_4f_moments": "none"}, "notes_on_the_results": {"notes": ["The remaining notes are on the crystal's structure and ground state.", "Tb's filled 4f level can really lie above the anions' bands, and narrow the gap greatly. Tb₂O₃'s measured optical gap is 3.8 eV (quoted by Gillen et al., arXiv:1208.0503), while in our test HSE06 gave 5.1 with Tb's 4f shell frozen."]}, "run_times": {"this_property": ["Our DFT code, HSE06 single point with band energies (12 atoms, 3×3×3 k-mesh, bands at 9 k-points): 65 s on 16 vCPUs (AMD EPYC)."]}}